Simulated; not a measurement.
{"formula": "La3FeWO6S3", "space_group": "P6_3/m", "property": "magnetic ordering temperature, exchange couplings and magnons", "method": {"name": "r²SCAN fit to collinear orders' energies, with a classical Monte Carlo", "program": "The DFT code and UppASD 6.0.2", "known_error": "On insulators in our tests, it came within a quarter of the measured ordering temperature for 8 of 17, and was mostly too high."}, "notes": ["These values belong to the calculated collinear order, which may well not be the real one, and another order would have others.", "The couplings are from the energies of collinear orders, with the relaxed crystal held. 10 runs were made, in cells of up to 56 atoms. The k-meshes have 12 to 36 points.", "The Curie–Weiss temperature is much rougher than an ordering temperature, and can have the wrong sign where couplings compete.", "A coupling's neighbours are the number of such pairs that an atom of its first site has, on average.", "With the same couplings, quantum spins S would have mean-field and Curie–Weiss temperatures (S + 1)/S times as large as these classical ones.", "For Cr, Mn, Fe and Ni, r²SCAN's couplings are about 1.2 to 2.2 times too strong (judging by Alaei et al., arXiv:2504.15764). Classical spins order too low, which partly hides that in the temperature.", "The values leave out spin–orbit coupling.", "The remaining notes are on the crystal's structure and ground state.", "r²SCAN can choose the wrong magnetic order, or give one to a crystal that really has none."], "caution": "Some of these results are doubtful; see the notes after them.", "values": {"neel_temperature_K": null, "mean_field_temperature_K": 580, "curie_weiss_temperature_K": -438, "model_keeps_the_order": true, "magnon_bandwidth_meV": 71, "fastest_magnon_speed_km_per_s": 29, "mean_spins_with_what_they_induce_μB": {"Fe": 4.7}, "chief_couplings": [{"pair": "Fe–Fe", "distance_Å": 2.77, "neighbours": 2, "spins": "opposed", "J_meV": -65.8}, {"pair": "Fe–Fe", "distance_Å": 5.55, "neighbours": 2, "spins": "parallel", "J_meV": 9.2}]}, "structure": {"cell": {"a": 9.465, "c": 5.545}, "sites": [["La", "6h", 0.4082, 0.089, 0.25], ["Fe", "2b", 0, 0, 0], ["W", "2c", "1/3", "2/3", 0.25], ["O", "12i", 0.1633, 0.5285, 0.0262], ["S", "6h", 0.045, 0.8171, 0.25]], "relaxed_in": "r²SCAN", "starting_structure": "a calculated one from the Open Quantum Materials Database"}, "ground_state": {"method": "r²SCAN", "program": "dft", "energy_above_hull_meV_per_atom": 0, "magnetic_order": "antiferromagnetic"}, "notes_on_the_results": {"notes": ["They are fitted to E = −Σ J e·e over pairs of unit vectors, so a positive J favours parallel spins. There are 3 couplings, out to 9.5 Å, which take in those of longer bonds. Of the couplings, 1 is too small to tell from none, and taken as none. The fit misses the energies by 6.9 meV per spin, where those energies span 140 meV per spin. So large a misfit could hide weak couplings that matter, so the results are rough.", "All of one atom's couplings add up to: Fe +150 meV. In such a sum each counts as positive where it favours this order. In the model, parallel spins lie 132 meV per spin above this order, with the structure held.", "In the model this order is stable against every small turn, so no spiral, canting or other order lies lower.", "In a classical Monte Carlo (UppASD) it orders at 18 K, against 580 K in mean field. Its couplings of over a twentieth of the strongest join the spins only into chains. The Monte Carlo's figure then rests on what little holds the order together, and on the shape of the sample that was simulated, so it isn't given as a value. Whether and where the real crystal orders would also depend on quantum fluctuations and on the anisotropy, which is left out.", "The magnons are from linear spin-wave theory without anisotropy. The long waves' speed in the slowest direction couldn't be settled.", "The remaining notes are on the crystal's structure and ground state.", "Without a U, the gap in r²SCAN of a compound with moments on an open d shell can be several times too narrow."]}, "run_times": {"this_property": ["r²SCAN single point, 9 runs (spin-polarised): from 12 s (28 atoms, 36 k-points) to 34 s (56 atoms, 18 k-points) on 16 vCPUs (AMD EPYC), summing to 3.4 min.", "r²SCAN single point (28 atoms, 36 k-points, spin-polarised): 37 s on 4 vCPUs (AMD EPYC).", "UppASD, classical Heisenberg Monte Carlo temperature scan with the model's ground state and spin waves (2 spins and 4 couplings per cell, supercells of some thousands of spins): 40 s on 16 vCPUs (AMD EPYC).", "Together these used 67 vCPU-minutes."]}}